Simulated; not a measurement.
{"formula": "Ti2Te2O5F5", "space_group": "P2_1/m", "property": "relaxed structure and formation energy", "method": {"name": "r²SCAN+U+rVV10 (U = 1.4 eV on Ti)", "program": "dft", "known_error": "On oxides and halides with a U in our tests, it missed measured formation enthalpies by 0.03 eV per atom and volumes by 2% on average; but in 131 F-rich crystals, r²SCAN+rVV10, mostly without a U, made every volume smaller than the measured one, by 6% on average. Its competing phases and elements may have used any of our builds. Put on one zero, their energies agreed within 0.13 meV per atom in nine of ten, but about one magnetic run in fifty ended in another state."}, "notes": ["A learned potential took the relaxation's first steps, and DFT finished it. No distortion of lower symmetry was looked for, except any that an order of spins or orbitals brings, so the crystal may be unstable against one.", "The values with spin–orbit coupling rest on a further run, with no atom moved and the spins started along c. All the others leave it out.", "The hull is built from a list of measured and predicted phases of these elements, in the same method. Most of those were relaxed by a learned potential and then loosely by DFT, which in a few left the potential's cell as it was.", "The energies of the metals with a U, and of O₂, F₂ and Cl₂, each have a shift that is fitted to measured formation enthalpies.", "In our tests on fluorides of Cr and Co, the method favoured the metal's higher valence by about 0.2 eV per metal atom, which bears on the energy above the hull.", "A label such as Ti1 counts that element's sites, in the structure's order.", "The formation energy is relative to Ti's fitted energy, trigonal Te, O₂'s fitted energy and F₂'s fitted energy.", "In our tests on six oxides and oxyhalides of Ti or V with one d electron, the gap in r²SCAN with a U was 0.1 to 0.7 eV too narrow in three, but about 0.8 too wide in the three whose measured gaps are only 0.1 to 0.2 eV.", "r²SCAN+U+rVV10 can choose the wrong magnetic order, or give one to a crystal that really has none.", "A U can give moments to a compound with one d electron that really has none, as it does the metal SrVO₃, and VO₂, whose ions really pair.", "With a U, an order of the d orbitals can distort a crystal far more than it really does."], "caution": "Some of these results are doubtful; see the notes after them.", "structure": {"cell": {"a": 6.646, "b": 15.861, "c": 7.429, "beta": 91.97}, "sites": [["Ti", "4f", 0.2469, 0.1301, 0.4892], ["Ti", "4f", 0.2504, 0.1288, 0.9917], ["Te", "4f", 0.2255, 0.6342, 0.273], ["Te", "4f", 0.2725, 0.6326, 0.7439], ["O", "2e", 0.6919, 0.25, 0.7442], ["O", "2e", 0.7868, 0.25, 0.2304], ["O", "4f", 0.0178, 0.6433, 0.0913], ["O", "4f", 0.0534, 0.6459, 0.4669], ["O", "4f", 0.4502, 0.6368, 0.5547], ["O", "4f", 0.4747, 0.6324, 0.9304], ["F", "2e", 0.2727, 0.25, 0.5485], ["F", "2e", 0.2848, 0.25, 0.939], ["F", "4f", 0.1712, 0.1592, 0.2302], ["F", "4f", 0.2227, 0.016, 0.4443], ["F", "4f", 0.223, 0.0176, 0.04], ["F", "4f", 0.3293, 0.1036, 0.7503]], "relaxed_in": "r²SCAN+U+rVV10 (U = 1.4 eV on Ti)", "before_relaxation": {"source": "a calculated one from the Materials Project", "space_group": "Pnma", "cell": {"a": 7.675, "b": 16.782, "c": 6.674}, "sites": [["Ti", "8d", 0.1123, 0.1314, 0.2476], ["Te", "8d", 0.1393, 0.6362, 0.2215], ["O", "4c", 0.3521, 0.25, 0.7766], ["O", "8d", 0.0513, 0.1395, 0.9616], ["O", "8d", 0.1726, 0.1322, 0.5342], ["F", "4c", 0.1148, 0.25, 0.2556], ["F", "8d", 0.1107, 0.02, 0.2317], ["F", "8d", 0.1371, 0.6349, 0.6775]]}}, "values": {"formation_energy_eV_per_atom": -2.542, "energy_above_hull_meV_per_atom": 50, "band_gap_eV": 1.04, "gap_is_direct": false, "least_direct_gap_eV": 1.11, "density_g_per_cm3": 4.46, "volume_Å3_per_atom": 13.98, "magnetic_order": "ferromagnetic", "kind_of_order_is_decided_in_this_method": false, "net_moment_μB_per_formula_unit": 1.0, "formation_energy_with_spin_orbit_eV_per_atom": -2.534, "band_gap_with_spin_orbit_eV": 1.03, "dimensions_of_bonding": 2, "is_polar": false, "nearest_neighbours_Å": {"Ti–F": 1.81, "Te–O": 1.87}, "neighbours": {"Ti1": "4 F at 1.85 to 2.04 Å and 2 O at 2.05 Å [TiF₄O₂ octahedron, uneven bonds, angles 85 to 96°]", "Ti2": "4 F (1 at 1.81, 2 at 1.93 and 1 at 1.98 Å) and 2 O at 1.88 and 1.90 Å [TiF₄O₂ octahedron, angles 85 to 95°]", "Te1": "3 O (1 at 1.88, 1 at 1.90 and 1 at 1.92 Å) [TeO₃ trigonal pyramid]", "Te2": "4 O (3 at 1.87 to 1.91 and 1 at 2.49 Å) [TeO₃ trigonal pyramid]", "O1 and O2": "2 Te at 1.91 to 1.92 Å (146 to 153° apart)", "O3, O5 and O6": "1 Ti at 1.88 to 2.05 Å and 1 Te at 1.87 to 1.90 Å (Ti–O–Te 140 to 152°)", "O4": "2 Te at 1.88 and 2.49 Å and 1 Ti at 2.05 Å", "F1, F2, F3 and F6": "2 Ti at 1.93 to 2.04 Å (139 to 153° apart)", "F4 and F5": "1 Ti at 1.81 to 1.85 Å"}, "shortest_distances_of_other_pairs_Å": {"Ti–Ti": 3.7}, "lowest_mixture_of_other_formulas": [{"formula": "TiTeO3F2", "space_group": "P2_1/c", "share_of_atoms": 0.792, "formation_energy_eV_per_atom": -2.519, "structure_is_from": "the Materials Project"}, {"formula": "TiF4", "space_group": "P-42_1m", "share_of_atoms": 0.149, "formation_energy_eV_per_atom": -3.579, "structure_is_from": "our own calculations"}, {"formula": "Te2O3F2", "space_group": "P-1", "share_of_atoms": 0.042, "formation_energy_eV_per_atom": -1.581, "structure_is_from": "the Materials Project"}, {"formula": "Te", "share_of_atoms": 0.018}], "energy_above_that_mixture_meV_per_atom": 50}, "notes_on_the_results": {"notes": ["The crystal's relaxation began in space group Pnma with 56 atoms in the primitive cell, and didn't keep that symmetry.", "Through its 2 O and 4 F, Ti1 shares corners with 3 Ti (Ti–F–Ti 139 to 152°) and 3 Te. Through its 2 O and 4 F, Ti2 shares corners with 3 Ti (Ti–F–Ti 139 to 153°) and 2 Te. Through its 3 O, Te1 shares corners with 2 Ti and 2 Te (Te–O–Te 106 to 146°). Through its 4 O, Te2 shares corners with 3 Ti and 2 Te (Te–O–Te 106 to 153°).", "The strongest bonds, judged by their lengths, form layers, and the shortest contact between those is Te–F at 2.70 Å.", "No other structure of this formula was found to lie lower.", "The magnetic order is undecided, since the lowest states are too close to rank with confidence.", "The gap depends on the order: in r²SCAN+U+rVV10 and on the same k-points, another state, with opposed spins and no net moment, has a gap that is 0.08 eV wider.", "Occupations of the d shells' natural orbitals, out of 1 for each spin, with U = 1.4 eV on Ti: Ti2, 0.29, 0.23, 0.20, 0.17, 0.13 in both spins; Ti1, majority 0.97, 0.22, 0.16, 0.12, 0.10 and minority 0.20, 0.16, 0.11, 0.09, 0.06.", "The electrons with a U may settle in several states, and this is the lowest that a search found in this cell. The orbitals with a U have less symmetry than the starting structure, and the atoms were free to follow.", "The band gap is indirect, from the zone-boundary point k = (0.5, 0, −0.5) to the zone-boundary point k = (0, 0, 0.5). Both edges of the gap belong to the majority spin. The least direct gap within one spin lies at the zone-boundary point k = (0.5, 0.5, −0.5). Here k is in the reciprocal axes of the conventional cell."]}, "run_times": {"relaxation_and_ground_state": ["The learned potential PET-MAD, first guess at the structure, which DFT may not use (56 atoms): 19 s on 4 vCPUs (AMD EPYC).", "r²SCAN+U+rVV10 single point, 72 runs: from 8 s (56 atoms, 24 k-points, light settings) to 94 s (56 atoms, 24 k-points, spin-polarised, light settings) on 16 vCPUs (AMD EPYC), summing to 40 min.", "r²SCAN+U+rVV10 search for the lowest filling of the orbitals, 3 runs (spin-polarised, light settings): from 57 s (112 atoms, 3 k-points) to 6.2 min (56 atoms, 4 k-points) on 16 vCPUs (AMD EPYC), summing to 8.8 min.", "r²SCAN+U+rVV10 relaxation, 19 runs (spin-polarised): from 34 s (56 atoms, 56 k-points, 2 steps) to 18 min (112 atoms, 32 k-points, 21 steps) on 16 vCPUs (AMD EPYC), summing to 79 min.", "r²SCAN+U+rVV10 single point with band energies, 4 runs (56 atoms, spin-polarised): from 20 s (8 k-points, bands at 17 k-points) to 68 s (56 k-points, bands at 45 k-points) on 16 vCPUs (AMD EPYC), summing to 3.1 min.", "r²SCAN+U+rVV10+SOC single point with band energies (56 atoms, 8 k-points, bands at 17 k-points): 67 s on 16 vCPUs (AMD EPYC).", "Together these used 35 vCPU-hours."]}}